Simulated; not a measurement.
{"material": "Ag(111) on HfO₂(210) (polar orthorhombic hafnia structure)", "family": "metal films on oxides and halides", "design": {"metal": "Ag(111)", "substrate": "o-HfO2(210)"}, "interface": "Ag(111) on HfO₂(210) (polar orthorhombic hafnia structure)", "metal_structure": "fcc", "model": "A clean film on a clean face, at 0 K. It is strained to a common cell with at least six of its atoms to a layer, and never to a smaller one or a multiple of that, even where the two lattices match, so it usually meets the face at many different sites. The work of adhesion is the work to part them, or twice the metal's surface energy if that is less. The contact angle follows from it by the Young–Dupré equation.", "method": "r²SCAN+rVV10 with PAW at 450 eV, in the DFT code. The learned potential PET-MAD searched for the face's reconstruction and the film's placing, and DFT relaxed the lowest that it found, with the ceramic's lower half held and the film's outer layers rigid. There is no dipole correction. Each material's crystal and surface energy, and an insulator's band edges, were calculated once beforehand, and aren't among this design's timed runs.", "check_against_measurements": {"summary": "The work of adhesion was compared with published wetting, mostly read at second hand (Harding 1970, Ogino 1973, Li 1992, Gladkikh 2015, and others). Nearly all is of liquid drops, whose works were divided by 0.78, the median ratio of the liquids' measured tensions to the calculated surface energies. On 46 pairs, changes were 0.73 J/m² off, against 0.84 for predicting none, but changes of substrate alone were no better than predicting none, and Fe, Co and Ni on silica came out about 1 J/m² too low. So the least change is supported only for a change of metal. A single contact angle, fitted to all pairs, does better, at 0.60. Pairs that reacted in the laboratory were left out, though some are allowed here, such as Ti on MgO. The angle was not scored, and the height and the barrier are unchecked. Three pairs that were found later, on Y₂O₃ and BaTiO₃, were missed by 0.4 to 0.6 J/m², and leave those figures nearly as they are. Only 16 of the listed crystals were compared, so the rest are unchecked, as are films of Sb, Bi and compounds.", "properties": {"work of adhesion": {"bar": "missed, with an error in a change of 0.73 J/m² where at most 0.45 was allowed, and 73% of signs right where 80% were needed", "least_change_taken_as_resolved": "0.8 J/m²"}}, "failed": {"a work of adhesion's change between two substrates": "an error in a change of 0.68 J/m², against a bar of 0.45 and 0.60 for predicting no change"}}, "work_of_adhesion_J_per_m2": 0.88, "work_to_part_J_per_m2": 0.88, "work_to_part_before_sides_relax_J_per_m2": 1.02, "work_to_part_by_PET_MAD_J_per_m2": 0.57, "given_back_as_sides_relax_J_per_m2": {"film": 0.02, "ceramic": 0.11}, "contact_angle_degrees": 107, "metal_surface_energy_J_per_m2": 1.24, "ceramic_surface_energy_mean_of_both_faces_J_per_m2": 1.91, "first_layer_above_highest_ceramic_atom_angstrom": 2.07, "first_layer_to_nearest_ceramic_atom": {"Ag–O": {"least_angstrom": 2.42, "mean_angstrom": 2.84, "film_atoms": 8, "film_atoms_near_the_least": 3, "near_means_within_angstrom": 0.35}, "Ag–Hf": {"least_angstrom": 2.95, "mean_angstrom": 3.37, "film_atoms": 8, "film_atoms_near_the_least": 3, "near_means_within_angstrom": 0.35}}, "in_the_top_angstrom_of_a_cell_of_the_bare_face": "4 O and 2 Hf", "area_angstrom2": 57.1, "film_principal_strains": [0.0107, -0.0182], "angle_as_laid_between_film_shortest_in_plane_bond_and_face_shortest_repeat_degrees": 29.3, "k_mesh": [5, 2, 1], "electron_barrier_with_HSE06_edges_eV": 2.69, "ceramic_HSE06_gap_on_its_mesh_eV": 6.14, "barrier_range_over_the_middle_atoms_eV": 1.07, "barrier_definition": "The bulk's HSE06 conduction edge, lined up on the electrostatic potential at the slab's middle atoms, less the slab's r²SCAN+rVV10 Fermi level. The range is the span of those atoms' line-ups. That span is between single sites of a thin, relaxed slab, and isn't the mean's error. In 173 test designs the innermost atoms alone moved the mean by at most about 0.25 eV.", "bulk_HSE06_and_r2SCAN_edges_seconds_on_16_CPUs": 103, "crystals": ["HfO₂ is indexed in Pca21, with a = 5.230 Å, b = 5.018 Å, c = 5.045 Å, as DFT relaxed it. It started from the Materials Project's entry mp-685097, which PET-MAD relaxed first."], "structure_relaxed_by_PET_MAD": {"cell_angstrom": [[0.0, 5.045, 0.0], [-11.317, 0.0, 0.0], [0.0, 0.0, 29.024]], "elements": ["O", "Hf", "Hf", "O", "O", "O", "O", "O", "O", "Hf", "Hf", "O", "O", "Hf", "Hf", "O", "O", "O", "O", "O", "O", "Hf", "Hf", "O", "O", "Hf", "Hf", "O", "O", "O", "O", "O", "O", "Hf", "Hf", "O", "O", "Hf", "Hf", "O", "O", "O", "O", "O", "O", "Hf", "Hf", "O", "Ag", "Ag", "Ag", "Ag", "Ag", "Ag", "Ag", "Ag", "Ag", "Ag", "Ag", "Ag", "Ag", "Ag", "Ag", "Ag", "Ag", "Ag", "Ag", "Ag", "Ag", "Ag", "Ag", "Ag", "Ag", "Ag", "Ag", "Ag", "Ag", "Ag", "Ag", "Ag"], "positions_angstrom": [[-1.118, 0.884, 5.508], [-11.105, 2.067, 6.302], [-5.376, 0.134, 6.146], [-6.917, 1.157, 5.5], [-3.79, 1.349, 6.277], [-3.675, 3.916, 6.505], [-9.489, 0.938, 6.467], [-9.478, 3.449, 6.583], [-6.132, 3.438, 6.861], [-7.842, 2.287, 6.874], [-2.191, 0.112, 7.008], [-0.951, 3.43, 7.223], [-5.636, 0.897, 7.959], [-4.301, 2.605, 7.928], [-9.731, 4.888, 8.193], [-0.27, 0.979, 8.012], [-8.145, 1.214, 8.583], [-8.065, 3.75, 8.79], [-2.804, 1.268, 8.686], [-2.764, 3.77, 8.994], [-10.512, 3.242, 9.258], [-1.077, 2.526, 9.221], [-6.578, 0.004, 9.523], [-5.469, 3.215, 9.529], [-9.989, 0.728, 10.251], [-8.835, 2.47, 10.278], [-2.963, 0.05, 10.552], [-4.856, 0.748, 10.551], [-1.315, 1.285, 10.847], [-1.243, 3.818, 11.108], [-7.318, 1.21, 11.048], [-7.232, 3.724, 11.232], [-3.765, 3.524, 11.815], [-5.605, 2.416, 11.592], [-11.06, 0.059, 11.885], [-9.745, 3.405, 11.872], [-3.11, 0.919, 12.612], [-1.883, 2.629, 12.738], [-7.506, 4.858, 12.886], [-9.255, 0.894, 12.958], [-5.889, 0.991, 13.212], [-5.871, 3.527, 13.339], [-0.391, 1.39, 13.278], [-0.298, 3.862, 13.552], [-8.416, 3.672, 14.305], [-10.029, 2.608, 13.729], [-4.287, 4.685, 13.605], [-2.92, 3.368, 14.318], [-12.244, 9.166, 16.245], [-10.874, 6.644, 16.486], [-15.105, 9.176, 16.501], [-13.71, 6.617, 16.345], [-17.901, 9.145, 16.339], [-16.534, 6.595, 16.332], [-20.756, 9.199, 16.46], [-19.361, 6.643, 16.418], [-12.313, 5.742, 18.753], [-10.878, 8.314, 18.785], [-15.119, 5.776, 18.791], [-13.679, 8.272, 18.772], [-17.946, 5.755, 18.758], [-16.536, 8.272, 18.777], [-20.773, 5.77, 18.818], [-19.348, 8.289, 18.795], [-12.294, 7.41, 21.171], [-10.879, 4.888, 21.171], [-15.123, 7.41, 21.171], [-13.709, 4.888, 21.171], [-17.953, 7.41, 21.171], [-16.538, 4.888, 21.171], [-20.782, 7.41, 21.171], [-19.367, 4.888, 21.171], [-12.294, 9.092, 23.524], [-10.879, 6.569, 23.524], [-15.123, 9.092, 23.524], [-13.709, 6.569, 23.524], [-17.952, 9.092, 23.524], [-16.538, 6.569, 23.524], [-20.782, 9.092, 23.524], [-19.367, 6.569, 23.524]]}, "structure_relaxed_by_DFT": {"cell_angstrom": [[0.0, 5.045, 0.0], [-11.317, 0.0, 0.0], [0.0, 0.0, 29.024]], "elements": ["O", "Hf", "Hf", "O", "O", "O", "O", "O", "O", "Hf", "Hf", "O", "O", "Hf", "Hf", "O", "O", "O", "O", "O", "O", "Hf", "Hf", "O", "O", "Hf", "Hf", "O", "O", "O", "O", "O", "O", "Hf", "Hf", "O", "O", "Hf", "Hf", "O", "O", "O", "O", "O", "O", "Hf", "Hf", "O", "Ag", "Ag", "Ag", "Ag", "Ag", "Ag", "Ag", "Ag", "Ag", "Ag", "Ag", "Ag", "Ag", "Ag", "Ag", "Ag", "Ag", "Ag", "Ag", "Ag", "Ag", "Ag", "Ag", "Ag", "Ag", "Ag", "Ag", "Ag", "Ag", "Ag", "Ag", "Ag"], "positions_angstrom": [[-1.118, 0.884, 5.508], [-11.105, 2.067, 6.302], [-5.376, 0.134, 6.146], [-6.917, 1.157, 5.5], [-3.79, 1.349, 6.277], [-3.675, 3.916, 6.505], [-9.489, 0.938, 6.467], [-9.478, 3.449, 6.583], [-6.132, 3.438, 6.861], [-7.842, 2.287, 6.874], [-2.191, 0.112, 7.008], [-0.951, 3.43, 7.223], [-5.636, 0.897, 7.959], [-4.301, 2.605, 7.928], [-9.731, 4.888, 8.193], [-0.27, 0.979, 8.012], [-8.145, 1.214, 8.583], [-8.065, 3.75, 8.79], [-2.804, 1.268, 8.686], [-2.764, 3.77, 8.994], [-10.512, 3.242, 9.258], [-1.077, 2.526, 9.221], [-6.578, 0.004, 9.523], [-5.469, 3.215, 9.529], [-9.978, 0.716, 10.235], [-8.833, 2.47, 10.284], [-2.956, 0.051, 10.56], [-4.855, 0.739, 10.54], [-1.301, 1.281, 10.832], [-1.234, 3.817, 11.094], [-7.314, 1.217, 11.033], [-7.231, 3.73, 11.225], [-3.758, 3.511, 11.789], [-5.598, 2.418, 11.592], [-11.048, 0.05, 11.884], [-9.752, 3.39, 11.86], [-3.097, 0.898, 12.589], [-1.878, 2.622, 12.725], [-7.5, 4.856, 12.882], [-9.251, 0.897, 12.927], [-5.868, 0.984, 13.18], [-5.863, 3.523, 13.334], [-0.391, 1.378, 13.265], [-0.291, 3.854, 13.544], [-8.415, 3.665, 14.256], [-10.035, 2.592, 13.735], [-4.281, 4.677, 13.605], [-2.918, 3.34, 14.282], [-12.212, 9.159, 16.214], [-10.843, 6.639, 16.431], [-15.068, 9.169, 16.45], [-13.678, 6.61, 16.334], [-17.869, 9.125, 16.311], [-16.502, 6.574, 16.278], [-20.724, 9.198, 16.404], [-19.331, 6.629, 16.376], [-12.284, 5.73, 18.684], [-10.854, 8.302, 18.701], [-15.092, 5.77, 18.716], [-13.658, 8.264, 18.699], [-17.928, 5.747, 18.685], [-16.51, 8.249, 18.694], [-20.747, 5.758, 18.736], [-19.324, 8.283, 18.715], [-12.274, 7.413, 21.058], [-10.86, 4.89, 21.058], [-15.104, 7.413, 21.058], [-13.689, 4.89, 21.058], [-17.933, 7.413, 21.058], [-16.518, 4.89, 21.058], [-20.762, 7.413, 21.058], [-19.348, 4.89, 21.058], [-12.274, 9.094, 23.41], [-10.86, 6.572, 23.41], [-15.104, 9.094, 23.41], [-13.689, 6.572, 23.41], [-17.933, 9.094, 23.41], [-16.518, 6.572, 23.41], [-20.762, 9.094, 23.41], [-19.348, 6.572, 23.41]]}, "run_times": ["search of a film's placings with PET-MAD (80 atoms): 43 s on 16 vCPUs (AMD EPYC).", "r²SCAN+rVV10 relaxation of a slab, 5 runs (32 to 80 atoms): 41 to 178 s each on 16 vCPUs (AMD EPYC).", "r²SCAN+rVV10 levels of a slab (80 atoms): 54 s on 16 vCPUs (AMD EPYC)."]}